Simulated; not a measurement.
{"material": "Pt(001) on LiNbO₃(11−20) (lithium niobate structure)", "family": "metal films on oxides and halides", "design": {"metal": "Pt(001)", "substrate": "LiNbO3(11-20)"}, "interface": "Pt(001) on LiNbO₃(11−20) (lithium niobate structure)", "metal_structure": "fcc", "model": "A clean film on a clean face, at 0 K. It is strained to a common cell with at least six of its atoms to a layer, and never to a smaller one or a multiple of that, even where the two lattices match, so it usually meets the face at many different sites. The work of adhesion is the work to part them, or twice the metal's surface energy if that is less. The contact angle follows from it by the Young–Dupré equation.", "method": "r²SCAN+rVV10 with PAW at 450 eV, in the DFT code. The learned potential PET-MAD searched for the face's reconstruction and the film's placing, and DFT relaxed the lowest that it found, with the ceramic's lower half held and the film's outer layers rigid. There is no dipole correction. Each material's crystal and surface energy, and an insulator's band edges, were calculated once beforehand, and aren't among this design's timed runs.", "check_against_measurements": {"summary": "The work of adhesion was compared with published wetting, mostly read at second hand (Harding 1970, Ogino 1973, Li 1992, Gladkikh 2015, and others). Nearly all is of liquid drops, whose works were divided by 0.78, the median ratio of the liquids' measured tensions to the calculated surface energies. On 46 pairs, changes were 0.73 J/m² off, against 0.84 for predicting none, but changes of substrate alone were no better than predicting none, and Fe, Co and Ni on silica came out about 1 J/m² too low. So the least change is supported only for a change of metal. A single contact angle, fitted to all pairs, does better, at 0.60. Pairs that reacted in the laboratory were left out, though some are allowed here, such as Ti on MgO. The angle was not scored, and the height and the barrier are unchecked. Three pairs that were found later, on Y₂O₃ and BaTiO₃, were missed by 0.4 to 0.6 J/m², and leave those figures nearly as they are. Only 16 of the listed crystals were compared, so the rest are unchecked, as are films of Sb, Bi and compounds.", "properties": {"work of adhesion": {"bar": "missed, with an error in a change of 0.73 J/m² where at most 0.45 was allowed, and 73% of signs right where 80% were needed", "least_change_taken_as_resolved": "0.8 J/m²"}}, "failed": {"a work of adhesion's change between two substrates": "an error in a change of 0.68 J/m², against a bar of 0.45 and 0.60 for predicting no change"}}, "warnings": ["There is no Hubbard U, and no spin unless the metal is a magnet, so electrons that pass to the oxide's cations are poorly described."], "work_of_adhesion_J_per_m2": 1.13, "work_to_part_J_per_m2": 1.13, "work_to_part_before_sides_relax_J_per_m2": 1.81, "work_to_part_by_PET_MAD_J_per_m2": 0.63, "contact_angle_degrees": 123, "metal_surface_energy_J_per_m2": 2.5, "ceramic_surface_energy_mean_of_both_faces_J_per_m2": 1.41, "first_layer_above_highest_ceramic_atom_angstrom": 1.82, "first_layer_to_nearest_ceramic_atom": {"Pt–O": {"least_angstrom": 2.03, "mean_angstrom": 2.52}, "Pt–Li": {"least_angstrom": 2.81, "mean_angstrom": 3.19}, "Pt–Nb": {"least_angstrom": 2.76, "mean_angstrom": 3.26}}, "in_the_top_angstrom_of_a_cell_of_the_bare_face": "3 O, 2 Li and 2 Nb", "area_angstrom2": 81.8, "film_principal_strains": [0.0133, -0.0481], "angle_as_laid_between_film_shortest_in_plane_bond_and_face_shortest_repeat_degrees": 14.9, "k_mesh": [3, 3, 1], "electron_barrier_with_HSE06_edges_eV": 1.54, "ceramic_HSE06_gap_on_its_mesh_eV": 5.07, "barrier_range_over_the_middle_atoms_eV": 0.59, "barrier_definition": "The bulk's HSE06 conduction edge, lined up on the electrostatic potential at the slab's middle atoms, less the slab's r²SCAN+rVV10 Fermi level. The range is the span of those atoms' line-ups. That span is between single sites of a thin, relaxed slab, and isn't the mean's error. In 173 test designs the innermost atoms alone moved the mean by at most about 0.25 eV.", "bulk_HSE06_and_r2SCAN_edges_seconds_on_16_CPUs": 8, "crystals": ["LiNbO₃ is indexed in R3c, with a = 5.114 Å, c = 13.845 Å, as DFT relaxed it. It started from the Crystallography Open Database's entry 2101175, which PET-MAD relaxed first."], "structure_relaxed_by_PET_MAD": {"cell_angstrom": [[-6.98, 5.455, 0.0], [-8.01, -5.455, 0.0], [0.0, 0.0, 28.409]], "elements": ["O", "O", "O", "O", "O", "O", "Li", "Li", "Li", "Li", "Nb", "Nb", "Nb", "Nb", "O", "O", "O", "O", "O", "O", "O", "O", "O", "O", "O", "O", "Li", "Li", "Li", "Li", "Nb", "Nb", "Nb", "Nb", "O", "O", "O", "O", "O", "O", "O", "O", "O", "O", "O", "O", "Li", "Li", "Li", "Li", "Nb", "Nb", "Nb", "Nb", "O", "O", "O", "O", "O", "O", "O", "O", "O", "O", "O", "O", "Li", "Li", "Li", "Li", "Nb", "Nb", "Nb", "Nb", "O", "O", "O", "O", "O", "O", "Pt", "Pt", "Pt", "Pt", "Pt", "Pt", "Pt", "Pt", "Pt", "Pt", "Pt", "Pt", "Pt", "Pt", "Pt", "Pt", "Pt", "Pt", "Pt", "Pt", "Pt", "Pt", "Pt", "Pt", "Pt", "Pt", "Pt", "Pt", "Pt", "Pt", "Pt", "Pt", "Pt", "Pt", "Pt", "Pt", "Pt", "Pt", "Pt", "Pt", "Pt", "Pt", "Pt", "Pt"], "positions_angstrom": [[-4.633, 1.416, 5.5], [-12.128, 1.416, 5.5], [-9.131, -0.36, 5.59], [-1.636, -0.36, 5.59], [-6.816, 3.083, 5.725], [-7.332, -2.372, 5.725], [-7.357, 0.466, 6.167], [-7.872, -4.988, 6.167], [-3.502, 0.106, 6.216], [-10.997, 0.106, 6.216], [-9.098, -1.906, 6.498], [-8.583, 3.549, 6.498], [-5.017, 2.871, 6.416], [-5.532, -2.584, 6.416], [-11.084, -1.994, 6.51], [-3.589, -1.994, 6.51], [-13.32, -0.501, 7.259], [-5.825, -0.501, 7.259], [-8.891, -3.874, 7.388], [-8.376, 1.581, 7.388], [-8.597, -1.205, 8.132], [-8.082, 4.25, 8.132], [-5.418, 2.232, 8.112], [-5.934, -3.222, 8.112], [-3.365, 0.577, 8.302], [-10.86, 0.577, 8.302], [-3.597, 2.664, 9.195], [-4.112, -2.791, 9.195], [-7.146, 2.773, 9.07], [-7.661, -2.682, 9.07], [-5.379, 0.254, 8.887], [-12.874, 0.254, 8.887], [-1.577, 0.672, 8.903], [-9.072, 0.672, 8.903], [-7.087, 0.601, 9.646], [-7.602, -4.854, 9.646], [-9.742, -3.182, 9.888], [-9.227, 2.273, 9.888], [-12.328, -1.161, 9.973], [-4.833, -1.161, 9.973], [-4.621, 1.567, 10.596], [-12.118, 1.585, 10.606], [-9.55, -0.45, 10.631], [-2.032, -0.45, 10.643], [-6.811, 3.371, 10.96], [-7.33, -2.079, 10.953], [-7.23, 0.098, 11.474], [-14.784, 0.086, 11.472], [-3.865, 0.011, 11.516], [-11.391, -0.024, 11.424], [-9.331, -2.065, 11.533], [-8.786, 3.393, 11.582], [-5.079, 3.002, 11.682], [-5.591, -2.412, 11.678], [-11.106, -2.168, 12.202], [-3.582, -2.192, 12.216], [-13.131, -0.432, 12.514], [-5.616, -0.487, 12.536], [-8.793, -3.935, 12.436], [-8.309, 1.463, 12.414], [-8.708, -1.226, 13.155], [-8.179, 4.295, 13.19], [-5.52, 2.204, 13.3], [-6.044, -3.191, 13.333], [-3.324, 0.698, 13.585], [-10.753, 0.758, 13.771], [-11.4, -2.735, 14.093], [-10.529, 2.757, 14.119], [-6.957, 3.199, 14.27], [-7.54, -2.213, 14.338], [-5.14, 0.146, 14.305], [-12.744, 0.33, 14.213], [-1.443, 0.733, 13.966], [-8.865, 0.573, 13.954], [-7.05, -0.238, 14.748], [-7.633, -5.146, 14.808], [-9.611, -3.122, 14.95], [-8.504, 2.184, 14.91], [-12.273, -1.316, 14.892], [-4.415, -1.35, 15.042], [-16.968, 3.174, 16.845], [-14.364, 2.201, 17.035], [-11.883, 1.188, 16.866], [-16.362, 5.752, 16.872], [-20.438, 1.542, 16.725], [-17.937, 0.658, 16.988], [-15.399, -0.28, 16.758], [-19.74, 4.085, 16.88], [-13.92, 4.808, 16.78], [-18.689, -1.917, 16.951], [-22.932, 2.578, 16.813], [-17.847, 4.843, 18.886], [-15.219, 3.932, 18.945], [-12.602, 2.929, 18.911], [-9.989, 1.945, 18.942], [-21.383, 3.382, 18.863], [-18.81, 2.397, 18.926], [-16.148, 1.432, 18.965], [-13.498, 0.399, 18.937], [-22.328, 0.95, 18.949], [-19.711, -0.077, 18.899], [-16.945, -1.076, 18.859], [-16.977, 3.158, 20.946], [-14.346, 2.166, 20.946], [-11.714, 1.174, 20.946], [-16.062, 5.637, 20.946], [-20.525, 1.67, 20.946], [-17.893, 0.678, 20.946], [-15.261, -0.313, 20.946], [-19.609, 4.149, 20.946], [-13.43, 4.645, 20.946], [-18.808, -1.801, 20.946], [-23.156, 2.662, 20.946], [-17.836, 4.893, 22.909], [-15.204, 3.902, 22.909], [-12.572, 2.91, 22.909], [-9.94, 1.918, 22.909], [-21.383, 3.406, 22.909], [-18.751, 2.414, 22.909], [-16.119, 1.422, 22.909], [-13.488, 0.43, 22.909], [-22.298, 0.926, 22.909], [-19.667, -0.065, 22.909], [-17.035, -1.057, 22.909]]}, "structure_relaxed_by_DFT": {"cell_angstrom": [[-6.98, 5.455, 0.0], [-8.01, -5.455, 0.0], [0.0, 0.0, 28.409]], "elements": ["O", "O", "O", "O", "O", "O", "Li", "Li", "Li", "Li", "Nb", "Nb", "Nb", "Nb", "O", "O", "O", "O", "O", "O", "O", "O", "O", "O", "O", "O", "Li", "Li", "Li", "Li", "Nb", "Nb", "Nb", "Nb", "O", "O", "O", "O", "O", "O", "O", "O", "O", "O", "O", "O", "Li", "Li", "Li", "Li", "Nb", "Nb", "Nb", "Nb", "O", "O", "O", "O", "O", "O", "O", "O", "O", "O", "O", "O", "Li", "Li", "Li", "Li", "Nb", "Nb", "Nb", "Nb", "O", "O", "O", "O", "O", "O", "Pt", "Pt", "Pt", "Pt", "Pt", "Pt", "Pt", "Pt", "Pt", "Pt", "Pt", "Pt", "Pt", "Pt", "Pt", "Pt", "Pt", "Pt", "Pt", "Pt", "Pt", "Pt", "Pt", "Pt", "Pt", "Pt", "Pt", "Pt", "Pt", "Pt", "Pt", "Pt", "Pt", "Pt", "Pt", "Pt", "Pt", "Pt", "Pt", "Pt", "Pt", "Pt", "Pt", "Pt"], "positions_angstrom": [[-4.633, 1.416, 5.5], [-12.128, 1.416, 5.5], [-9.131, -0.36, 5.59], [-1.636, -0.36, 5.59], [-6.816, 3.083, 5.725], [-7.332, -2.372, 5.725], [-7.357, 0.466, 6.167], [-7.872, -4.988, 6.167], [-3.502, 0.106, 6.216], [-10.997, 0.106, 6.216], [-9.098, -1.906, 6.498], [-8.583, 3.549, 6.498], [-5.017, 2.871, 6.416], [-5.532, -2.584, 6.416], [-11.084, -1.994, 6.51], [-3.589, -1.994, 6.51], [-13.32, -0.501, 7.259], [-5.825, -0.501, 7.259], [-8.891, -3.874, 7.388], [-8.376, 1.581, 7.388], [-8.597, -1.205, 8.132], [-8.082, 4.25, 8.132], [-5.418, 2.232, 8.112], [-5.934, -3.222, 8.112], [-3.365, 0.577, 8.302], [-10.86, 0.577, 8.302], [-3.597, 2.664, 9.195], [-4.112, -2.791, 9.195], [-7.146, 2.773, 9.07], [-7.661, -2.682, 9.07], [-5.379, 0.254, 8.887], [-12.874, 0.254, 8.887], [-1.577, 0.672, 8.903], [-9.072, 0.672, 8.903], [-7.087, 0.601, 9.646], [-7.602, -4.854, 9.646], [-9.742, -3.182, 9.888], [-9.227, 2.273, 9.888], [-12.328, -1.161, 9.973], [-4.833, -1.161, 9.973], [-4.615, 1.571, 10.578], [-12.122, 1.592, 10.594], [-9.551, -0.443, 10.604], [-2.018, -0.466, 10.61], [-6.808, 3.355, 10.939], [-7.331, -2.075, 10.921], [-7.256, 0.137, 11.502], [-14.797, 0.07, 11.47], [-3.845, 0.02, 11.506], [-11.368, 0.019, 11.457], [-9.333, -2.056, 11.532], [-8.79, 3.37, 11.59], [-5.083, 3.014, 11.666], [-5.608, -2.394, 11.66], [-11.105, -2.172, 12.194], [-3.591, -2.18, 12.203], [-13.137, -0.433, 12.491], [-5.632, -0.47, 12.505], [-8.79, -3.922, 12.392], [-8.345, 1.492, 12.429], [-8.697, -1.186, 13.108], [-8.142, 4.329, 13.136], [-5.528, 2.181, 13.267], [-6.07, -3.19, 13.304], [-3.311, 0.694, 13.6], [-10.768, 0.741, 13.744], [-11.398, -2.737, 14.093], [-10.583, 2.755, 14.1], [-6.892, 3.281, 14.288], [-7.55, -2.177, 14.322], [-5.149, 0.188, 14.271], [-12.725, 0.353, 14.196], [-1.411, 0.745, 13.929], [-8.861, 0.594, 14.018], [-7.061, -0.23, 14.719], [-7.65, -5.168, 14.795], [-9.582, -3.081, 14.865], [-8.512, 2.302, 14.815], [-12.374, -1.347, 14.821], [-4.462, -1.336, 14.992], [-16.904, 3.137, 16.767], [-14.347, 2.192, 17.008], [-11.864, 1.184, 16.761], [-16.342, 5.71, 16.742], [-20.462, 1.574, 16.64], [-17.967, 0.673, 16.954], [-15.414, -0.282, 16.76], [-19.561, 4.039, 16.853], [-13.86, 4.792, 16.781], [-18.723, -1.885, 16.878], [-23.005, 2.569, 16.762], [-17.854, 4.859, 18.83], [-15.254, 3.929, 18.887], [-12.599, 2.928, 18.846], [-10.001, 1.92, 18.846], [-21.409, 3.381, 18.786], [-18.81, 2.404, 18.876], [-16.156, 1.419, 18.902], [-13.5, 0.388, 18.855], [-22.359, 0.949, 18.88], [-19.756, -0.073, 18.832], [-17.0, -1.089, 18.827], [-17.004, 3.153, 20.853], [-14.372, 2.161, 20.853], [-11.74, 1.169, 20.853], [-16.088, 5.632, 20.853], [-20.551, 1.665, 20.853], [-17.92, 0.673, 20.853], [-15.288, -0.318, 20.853], [-19.636, 4.144, 20.853], [-13.457, 4.64, 20.853], [-18.835, -1.806, 20.853], [-23.183, 2.657, 20.853], [-17.862, 4.888, 22.816], [-15.23, 3.896, 22.816], [-12.599, 2.905, 22.816], [-9.967, 1.913, 22.816], [-21.41, 3.401, 22.816], [-18.778, 2.409, 22.816], [-16.146, 1.417, 22.816], [-13.514, 0.425, 22.816], [-22.325, 0.921, 22.816], [-19.693, -0.07, 22.816], [-17.061, -1.062, 22.816]]}, "run_times": ["search of a film's placings with PET-MAD (124 atoms): 145 s on 16 vCPUs (AMD EPYC).", "r²SCAN+rVV10 relaxation of a slab, 5 runs (44 to 124 atoms): 52 to 343 s each on 16 vCPUs (AMD EPYC, Intel Xeon).", "r²SCAN+rVV10 levels of a slab (124 atoms): 85 s on 16 vCPUs (AMD EPYC)."]}